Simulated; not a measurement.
{"title": "On SrF₂(111), one Sr atom takes 2 OCH₃ in exchange for the surface's halide", "sort": "ligand exchange", "process": "A model of a step in thermal atomic layer etching. Materials and reagents are varied systematically, so this pair needn't be a known or workable etch.", "surface": "SrF₂(111). The reacting atom is one of the top Sr atoms, chosen for its low coordination. It starts with 7 F as neighbours, of which no F is terminal.", "notation": "Each energy is that of its equation's right side less the left, so it's negative where energy is released. What isn't in square brackets is a gas.", "series": [{"series": "On fluorides and fluorinated surfaces, a metal atom takes 2 OCH₃ in exchange for the surface's halide", "what_changes": "the surface", "here": "SrF₂(111)"}, {"series": "On the (111) face of a fluorite difluoride, a metal atom takes 2 OCH₃ in exchange for the surface's halide", "what_changes": "the compound", "here": "SrF₂"}, {"series": "On SrF₂(111), one Sr atom takes 2 of an anionic ligand in exchange for the surface's halide", "what_changes": "the ligand", "here": "OCH₃"}, {"series": "On SrF₂(111), one Sr atom takes one OCH₃ after another", "what_changes": "their number", "here": 2}, {"series": "On fluorides and fluorinated surfaces, a metal atom takes as many OCH₃ as its valence", "what_changes": "the surface", "here": "SrF₂(111)"}], "method": {"slab": "The slab was cut from the crystal, at r²SCAN+rVV10's lattice, as a stoichiometric and nonpolar one whose ending the learned potential PET-MAD chose. Both its sides were relaxed in r²SCAN+rVV10 before its lowest atoms were held. For this record DFT relaxed all but the 18 held atoms of the slab's 81 (Sr₂₇F₅₄), in a periodic cell of 12.23 by 12.23 Å at 60° (1.29 nm²) that is 27.5 Å high.", "dft": "Plane-wave PAW DFT in our DFT code, with a cutoff of 570 eV (around which the plane waves fade out), the Γ point alone, Gaussian smearing of 0.02 eV and a dipole correction. Each gas is one molecule in a box, at the same cutoff. Structures were converged on r²SCAN+rVV10's own forces, to 0.03 eV/Å unless a doubt says otherwise, by our optimiser, in which a learned potential only chooses the next point. Each energy is then a single point with a search for lower electronic states, magnetic ones included. The values in HSE06-D3(BJ), rev-vdW-DF2, RPBE and ωB97M-V are such single points on r²SCAN+rVV10's structures, and not those methods' own minima or saddles. RPBE has no dispersion term, so can put a state that dispersion binds, as it does a large adsorbed molecule, far too high.", "search": "Each changed surface was searched with the potential PET-MAD-S 1.6, learned from r²SCAN without spin, with D3(BJ) added, in 144 to 480 relaxations from random starts, short hot dynamics, ligands placed anew and hops of anions. Only forms in which every ligand is whole and bonded to the reacting atom, and no other metal atom has moved by over 1.6 Å, were counted. Those counts include a deeper search, from new starts and with more moves of anions, for the surface with 2 OCH₃ on its Sr atom and 2 F fewer and the surface without its Sr atom and 2 F. The vacancy was also searched without the limit on moves, which gained 0.1 eV at most. Molecules' shapes and spins were searched with the learned potential OrbMol-v2. DFT relaxed the lowest one or few of each, and its own lowest is given. A lower form may exist.", "crystal": "The bulk crystal is SrF₂ in the space group Fm-3m, relaxed in r²SCAN+rVV10, with a 6×6×6 mesh of k-points."}, "known_errors": ["This sort missed our check against the temperatures at which chlorosilanes and TiCl₄ begin to etch fluoride powders, which tests only an order. Over 17 cases, the energy of an atom's whole removal from one flat face in r²SCAN+rVV10 put 28 of 38 like pairs (74%) in the measured order, where the mark was 75% and chance gives 50%. Those cases rest on seven slabs, and no other ligand or sort of surface was tested.", "A search with twice the effort and another seed led DFT to a form of one of the changed surfaces over 0.1 eV lower in 11 of 46 repeated cases (by up to 1.33 eV). Those repeats were made without any deeper search. On halides, slabs with 1.5 to 2.1 times the atoms changed 12 cases' energies by 0.076 eV on average (2.1% of their mean size), and by at most 0.22. VASP, on the same structures and where it found the same total moments, changed 26 cases' energies by 0.035 eV on average (1.3% of their mean size), and by at most 0.18. A finer k-mesh changed 24 cases' energies by 0.007 eV on average (0.2% of their mean size), and by at most 0.08.", "With two or more ligands on the atom, one search alone can miss a far lower form. ", "Molecules and crystals passed our check of the changes between like cases, against measured or tabulated enthalpies, which include the vibrations that these energies lack. r²SCAN+rVV10's mean errors, with their shares of the enthalpies' mean size, were 0.17 eV (5%) for 19 sublimations of halides, 0.10 eV (9%) for 13 gaseous dimers and adducts, 0.31 eV (33%) for 9 gas reactions that each exchange two to four F for Cl (half of it from InF₃ alone) and 0.33 eV (35%) for 4 reactions that form gaseous acetylacetonates. In the first two groups its values mostly lie above the enthalpies. On r²SCAN+rVV10's structures the four shares were 4, 8, 50 and 52% in HSE06-D3(BJ); 11, 10, 39 and 46% in rev-vdW-DF2; 43, 42, 41 and 53% in RPBE; 4, 5, 35 and 24% in ωB97M-V.", "Energies are electronic ones, extrapolated to no smearing, with no zero-point, thermal or entropy terms and no spin–orbit coupling. They hold for this slab and coverage, and the slab's size wasn't varied for this case.", "These are differences between minima. No barrier was calculated, nor any decomposition of the ligands, and each gas is the one written molecule, though some would condense or form larger ones."], "values": [{"quantity": "energy to take up the last ligand from its acid", "definition": "[the surface with 1 OCH₃ on its Sr atom and 1 F fewer] + CH₃OH → [the surface with 2 OCH₃ on its Sr atom and 2 F fewer] + HF", "eV": {"r²SCAN+rVV10": 0.87, "HSE06-D3(BJ)": 0.8, "rev-vdW-DF2": 0.84, "RPBE": 1.08, "ωB97M-V": 0.87}, "agreement": "The 4 methods with dispersion agree on the sign, and span 0.07 eV, or 8% of r²SCAN+rVV10's value. RPBE, without dispersion, has the same sign as r²SCAN+rVV10."}, {"quantity": "energy for the atom to leave with its ligands", "definition": "[the surface with 2 OCH₃ on its Sr atom and 2 F fewer] → [the surface without its Sr atom and 2 F] + Sr(OCH₃)₂", "eV": {"r²SCAN+rVV10": 6.44, "HSE06-D3(BJ)": 6.42, "rev-vdW-DF2": 5.91, "RPBE": 4.42, "ωB97M-V": 6.53}, "agreement": "The 4 methods with dispersion agree on the sign, and span 0.62 eV, or 10% of r²SCAN+rVV10's value. RPBE, without dispersion, has the same sign as r²SCAN+rVV10."}, {"quantity": "energy for the atom to leave as its plain halide", "definition": "[the starting surface] → [the surface without its Sr atom and 2 F] + SrF₂", "eV": {"r²SCAN+rVV10": 6.8, "HSE06-D3(BJ)": 6.65, "rev-vdW-DF2": 6.22, "RPBE": 5.05, "ωB97M-V": 6.88}, "agreement": "The 4 methods with dispersion agree on the sign, and span 0.66 eV, or 10% of r²SCAN+rVV10's value. RPBE, without dispersion, has the same sign as r²SCAN+rVV10."}, {"quantity": "energy of the whole removal from this site", "definition": "[the starting surface] + 2 CH₃OH → [the surface without its Sr atom and 2 F] + Sr(OCH₃)₂ + 2 HF", "eV": {"r²SCAN+rVV10": 8.21, "HSE06-D3(BJ)": 8.01, "rev-vdW-DF2": 7.6, "RPBE": 6.51, "ωB97M-V": 8.28}, "agreement": "The 4 methods with dispersion agree on the sign, and span 0.68 eV, or 8% of r²SCAN+rVV10's value. RPBE, without dispersion, has the same sign as r²SCAN+rVV10."}, {"quantity": "energy of the whole removal from the bulk crystal", "definition": "[one Sr atom's share of the bulk crystal] + 2 CH₃OH → Sr(OCH₃)₂ + 2 HF", "eV": {"r²SCAN+rVV10": 6.06, "HSE06-D3(BJ)": 5.94, "rev-vdW-DF2": 5.58, "RPBE": 4.75, "ωB97M-V": 6.04}, "agreement": "The 4 methods with dispersion agree on the sign, and span 0.48 eV, or 8% of r²SCAN+rVV10's value. RPBE, without dispersion, has the same sign as r²SCAN+rVV10."}, {"quantity": "energy to take up the last ligand from another reagent", "definition": "[the surface with 1 OCH₃ on its Sr atom and 1 F fewer] + Si(CH₃)₃(OCH₃) → [the surface with 2 OCH₃ on its Sr atom and 2 F fewer] + SiF(CH₃)₃", "eV": {"r²SCAN+rVV10": 0.33, "HSE06-D3(BJ)": 0.29, "rev-vdW-DF2": 0.34, "RPBE": 0.47, "ωB97M-V": 0.35}, "agreement": "The 4 methods with dispersion agree on the sign, and span 0.06 eV, or 18% of r²SCAN+rVV10's value. RPBE, without dispersion, has the same sign as r²SCAN+rVV10."}, {"quantity": "energy of the whole removal from this site by that reagent", "definition": "[the starting surface] + 2 Si(CH₃)₃(OCH₃) → [the surface without its Sr atom and 2 F] + Sr(OCH₃)₂ + 2 SiF(CH₃)₃", "eV": {"r²SCAN+rVV10": 7.12, "HSE06-D3(BJ)": 6.99, "rev-vdW-DF2": 6.6, "RPBE": 5.28, "ωB97M-V": 7.25}, "agreement": "The 4 methods with dispersion agree on the sign, and span 0.65 eV, or 9% of r²SCAN+rVV10's value. RPBE, without dispersion, has the same sign as r²SCAN+rVV10."}], "states": {"about": "All of these are r²SCAN+rVV10's, unless a key names another method. An atom's number is its place in the cell, and a bonded neighbour is any atom within about 1.3 times the sum of the covalent radii. A slab's gap and edges are those of the whole thin slab at its k-points, surface states and underside included, so they aren't the material's own. Where a molecule has no bound empty level, its LUMO is a state of its box. The dipole is the whole cell's, and is positive where its positive end is on top. Numbers differ from state to state. Positions are those of the reacting atom, its ligands and their bonded neighbours, or of the atoms around a vacancy, with the vacuum along +z.", "each": [{"state": "the starting surface", "formula": "Sr₂₇F₅₄", "bonded_neighbours_Å": {"Sr21": "F45 2.47, F70 2.49, F71 2.49, F65 2.49, F43 2.50, F63 2.50, F44 2.50"}, "bonds_that_tie_it_to_the_surface_Å": {"Sr21": [2.47, 2.49, 2.49, 2.49, 2.5, 2.5, 2.5]}, "bader_charges_e": {"Sr21": 1.72}, "gap_eV": {"r²SCAN+rVV10": 7.2, "HSE06-D3(BJ)": 8.32}, "band_edges_from_the_vacuum_eV": {"r²SCAN+rVV10": {"highest_filled": -8.15, "lowest_empty": -0.95}, "HSE06-D3(BJ)": {"highest_filled": -9.22, "lowest_empty": -0.9}}, "dipole_e_Å": 0.0, "positions_Å": "Sr21 10.19 3.53 13.45; F43 10.19 1.17 12.61; F44 12.23 4.70 12.61; F45 10.19 3.53 10.98; F63 8.15 4.70 12.61; F65 12.23 2.35 14.26; F70 10.19 5.88 14.25; F71 8.15 2.35 14.26"}, {"state": "the surface with 1 OCH₃ on its Sr atom and 1 F fewer", "formula": "Sr₂₇CH₃OF₅₃", "other_starts_relaxed_by_dft_lie_higher_by_eV": [0.0], "bonded_neighbours_Å": {"Sr21": "F45 2.48, F70 2.49, F65 2.49, F63 2.50, F43 2.50, F44 2.50, O81 2.57, C82 3.19"}, "bonds_that_tie_it_to_the_surface_Å": {"Sr21": [2.48, 2.49, 2.49, 2.5, 2.5, 2.5]}, "ligands'_bonds_to_metal_atoms_Å": ["OCH₃: O81–Sr19 2.56, O81–Sr21 2.57, O81–Sr24 2.57"], "rise_from_its_starting_place_Å": 0.0, "bader_charges_e": {"Sr21": 1.71, "O81": -1.3, "sum over the ligands": -0.83}, "gap_eV": {"r²SCAN+rVV10": 5.07, "HSE06-D3(BJ)": 5.94}, "dipole_e_Å": 0.05}, {"state": "the surface with 2 OCH₃ on its Sr atom and 2 F fewer", "formula": "Sr₂₇C₂H₆O₂F₅₂", "other_starts_relaxed_by_dft_lie_higher_by_eV": [0.02], "bonded_neighbours_Å": {"Sr21": "F69 2.49, F45 2.49, F63 2.50, F44 2.50, F43 2.50, O80 2.55, O85 2.58, C86 3.15"}, "bonds_that_tie_it_to_the_surface_Å": {"Sr21": [2.49, 2.49, 2.5, 2.5, 2.5]}, "ligands'_bonds_to_metal_atoms_Å": ["OCH₃: O80–Sr21 2.55, O80–Sr25 2.58, O80–Sr27 2.57", "OCH₃: O85–Sr19 2.55, O85–Sr21 2.58, O85–Sr24 2.57"], "rise_from_its_starting_place_Å": 0.01, "bader_charges_e": {"Sr21": 1.7, "O80": -1.3, "O85": -1.3, "sum over the ligands": -1.66}, "gap_eV": {"r²SCAN+rVV10": 5.08, "HSE06-D3(BJ)": 5.93}, "band_edges_from_the_vacuum_eV": {"r²SCAN+rVV10": {"highest_filled": -5.96, "lowest_empty": -0.87}, "HSE06-D3(BJ)": {"highest_filled": -6.77, "lowest_empty": -0.84}}, "dipole_e_Å": 0.08, "positions_Å": "Sr19 6.11 3.53 13.47; Sr21 10.19 3.54 13.46; Sr24 8.15 0.00 13.45; Sr25 14.26 3.53 13.45; Sr27 12.22 0.00 13.45; F43 10.19 1.19 12.60; F44 12.23 4.69 12.60; F45 10.19 3.53 10.97; F63 8.15 4.69 12.61; F69 10.19 5.89 14.26; O80 12.21 2.36 14.48; C81 12.60 2.11 15.79; H82 12.69 1.03 16.04; H83 13.60 2.54 16.04; H84 11.90 2.53 16.54; O85 8.14 2.35 14.47; C86 8.58 2.14 15.78; H87 7.84 2.41 16.54; H88 9.50 2.71 16.03; H89 8.86 1.08 15.98"}, {"state": "CH₃OH", "formula": "CH₄O", "bonded_neighbours_Å": {"H1": "O2 0.96"}, "bader_charges_e": {"H1": 0.56, "O2": -1.11}}, {"state": "HF", "formula": "HF", "bonded_neighbours_Å": {"H1": "F2 0.92"}, "bader_charges_e": {"H1": 0.72, "F2": -0.72}}, {"state": "the surface without its Sr atom and 2 F", "formula": "Sr₂₆F₅₂", "other_starts_relaxed_by_dft_lie_higher_by_eV": [0.28, 0.48], "bonded_neighbours_Å": {"F62": "Sr20 2.35, Sr19 2.44, Sr18 2.46", "F42": "Sr26 2.36, Sr23 2.44, Sr8 2.46", "F43": "Sr21 2.41, Sr24 2.41, Sr9 2.51", "F44": "Sr9 2.38, Sr18 2.38, Sr8 2.38", "F68": "Sr19 2.34, Sr23 2.34", "Sr20": "F62 2.35, F50 2.39, F51 2.41, F69 2.43, F52 2.46, F65 2.49", "Sr26": "F42 2.36, F50 2.38, F53 2.41, F63 2.43, F56 2.46, F65 2.48", "Sr24": "F58 2.36, F61 2.40, F43 2.41, F67 2.44, F56 2.46, F64 2.47"}, "gap_eV": {"r²SCAN+rVV10": 5.98, "HSE06-D3(BJ)": 7.01}, "dipole_e_Å": 0.24, "positions_Å": "Sr20 8.00 7.05 13.36; Sr24 8.29 14.25 13.37; Sr26 6.03 10.44 13.36; F42 4.12 11.61 12.62; F43 6.28 15.40 12.67; F44 10.20 3.54 10.73; F62 8.04 4.81 12.62; F68 7.66 2.07 14.63"}, {"state": "Sr(OCH₃)₂", "formula": "SrC₂H₆O₂", "bonded_neighbours_Å": {"Sr1": "O2 2.16, O7 2.16"}, "bader_charges_e": {"Sr1": 1.64, "O2": -1.34, "O7": -1.34}, "homo_lumo_gap_eV": {"r²SCAN+rVV10": 3.68, "HSE06-D3(BJ)": 4.13}, "positions_Å": "Sr1 7.11 7.46 9.64; O2 7.04 7.20 11.78; C3 7.15 7.12 13.16; H4 6.79 6.15 13.54; H5 8.19 7.22 13.50; H6 6.57 7.89 13.67; O7 8.51 8.25 8.20; C8 9.51 8.80 7.41; H9 10.47 8.29 7.55; H10 9.27 8.73 6.33; H11 9.68 9.86 7.62"}, {"state": "SrF₂", "formula": "SrF₂", "bonded_neighbours_Å": {"Sr1": "F3 2.11, F2 2.11"}, "bader_charges_e": {"Sr1": 1.68, "F3": -0.84}}, {"state": "Si(CH₃)₃(OCH₃)", "formula": "SiC₄H₁₂O", "bonded_neighbours_Å": {"Si1": "O14 1.65, C6 1.86, C10 1.87, C2 1.87"}, "bader_charges_e": {"Si1": 3.05, "C10": -0.73, "O14": -1.42}}, {"state": "SiF(CH₃)₃", "formula": "SiC₃H₉F", "bonded_neighbours_Å": {"Si1": "F2 1.61, C11 1.86, C3 1.86, C7 1.86"}, "bader_charges_e": {"Si1": 3.06, "F2": -0.88, "C11": -0.75}}]}, "run_times": ["r²SCAN+rVV10 relaxation in our DFT code, with the learned potential PET-MAD choosing the steps, 11 runs (78 to 89 atoms): 25 to 109 s each on 16 vCPUs (AMD EPYC, Intel Xeon).", "r²SCAN+rVV10 single point in our DFT code, with a search for lower electronic states, 11 runs (78 to 89 atoms): 33 to 259 s each on 16 vCPUs (AMD EPYC, Intel Xeon).", "search for low forms with the learned potential PET-MAD and D3(BJ), 7 runs (78 to 89 atoms): 1,191 to 2,945 s each on 16 vCPUs (AMD EPYC, Intel Xeon).", "search for low forms with the learned potential PET-MAD and D3(BJ) (81 atoms): 1,567 s on 32 vCPUs (AMD EPYC).", "rev-vdW-DF2 single point in our DFT code, with a search for lower electronic states, 5 runs (78 to 89 atoms): 29 to 120 s each on 16 vCPUs (AMD EPYC, Intel Xeon).", "RPBE single point in our DFT code, with a search for lower electronic states, 5 runs (78 to 89 atoms): 20 to 160 s each on 16 vCPUs (AMD EPYC, Intel Xeon).", "HSE06-D3(BJ) single point in our DFT code, with a search for lower electronic states, 3 runs (78 to 81 atoms): 13 to 14 s each on one H200.", "ωB97M-V single point in our DFT code, with a search for lower electronic states, 2 runs (78 to 81 atoms): 20 to 23 s each on one H200.", "HSE06-D3(BJ) single point in our DFT code, with a search for lower electronic states, 2 runs (85 to 89 atoms): 14 to 19 s each on one H100.", "ωB97M-V single point in our DFT code, with a search for lower electronic states, 2 runs (78 to 85 atoms): 22 to 32 s each on one H100.", "ωB97M-V single point in our DFT code, with a search for lower electronic states (89 atoms): 1,648 s on 16 vCPUs (AMD EPYC 9755).", "search for a molecule's low forms with the learned potential OrbMol-v2, 6 runs (2 to 18 atoms): 8 to 34 s each on 8 vCPUs (AMD EPYC, Intel Xeon).", "r²SCAN+rVV10 relaxation of a molecule in our DFT code, with the learned potential OrbMol-v2 choosing the steps, 6 runs (2 to 18 atoms): 12 to 37 s each on 16 vCPUs (AMD EPYC).", "r²SCAN+rVV10 single point of a molecule in our DFT code, with a search for lower electronic states, 6 runs (2 to 18 atoms): 29 to 76 s each on 8 vCPUs (AMD EPYC, AMD EPYC 9755).", "rev-vdW-DF2 single point of a molecule in our DFT code, with a search for lower electronic states, 6 runs (2 to 18 atoms): 18 to 78 s each on 8 vCPUs (AMD EPYC, Intel Xeon).", "RPBE single point of a molecule in our DFT code, with a search for lower electronic states, 6 runs (2 to 18 atoms): 9 to 54 s each on 8 vCPUs (AMD EPYC, Intel Xeon).", "HSE06-D3(BJ) single point of a molecule in our DFT code, with a search for lower electronic states, 4 runs (2 to 14 atoms): 19 to 38 s each on 8 vCPUs (AMD EPYC).", "ωB97M-V single point of a molecule in our DFT code, with a search for lower electronic states, 3 runs (2 to 6 atoms): 66 to 80 s each on 8 vCPUs (AMD EPYC).", "HSE06-D3(BJ) single point of a molecule in our DFT code, with a search for lower electronic states (11 atoms): 19 s on one H100.", "ωB97M-V single point of a molecule in our DFT code, with a search for lower electronic states (11 atoms): 17 s on one H100.", "HSE06-D3(BJ) single point of a molecule in our DFT code, with a search for lower electronic states (18 atoms): 10 s on one H200.", "ωB97M-V single point of a molecule in our DFT code, with a search for lower electronic states, 2 runs (14 to 18 atoms): 18 to 20 s each on one H200.", "a run of our DFT code that needed more memory (14 atoms): 55 s on 8 vCPUs (AMD EPYC).", "r²SCAN+rVV10 single point of the bulk crystal in our DFT code, with a search for lower electronic states (3 atoms): 4 s on 16 vCPUs (AMD EPYC).", "rev-vdW-DF2 single point of the bulk crystal in our DFT code, with a search for lower electronic states (3 atoms): 4 s on 16 vCPUs (AMD EPYC).", "RPBE single point of the bulk crystal in our DFT code, with a search for lower electronic states (3 atoms): 3 s on 16 vCPUs (AMD EPYC).", "HSE06-D3(BJ) single point of the bulk crystal in our DFT code, with a search for lower electronic states (3 atoms): 30 s on 16 vCPUs (AMD EPYC).", "ωB97M-V single point of the bulk crystal in our DFT code, with a search for lower electronic states (3 atoms): 18 s on one H200."]}